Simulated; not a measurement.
{"formula": "YWN3", "space_group": "P2_1/m", "property": "doping limits", "method": {"name": "r²SCAN supercells of the charged native defects, at one k-point, corrected for their size, and set against HSE06's band edges", "program": "VASP 6.6.1, with our DFT code for the band edges and the permittivity, and pydefect 0.10.1 for the correction", "known_error": "Where two crystals' limits differed by 0.75 eV or more, the one with the lower value had reached the higher measured carrier density in 26 of 26 p-type pairs, mostly against three oxides, and 36 of 47 n-type ones, and in wide gaps the limits can be too hopeful by 0.7 eV or more."}, "notes": ["The limits are from vacancies of Y, W and N; interstitial Y, W and N; the antisites N on Y, N on W, Y on N, W on N, W on Y and Y on W. Net charges are in brackets, with any spin. With its electrons paired, each is taken at its usual charges, or, if it has none, at growing charges of both signs, up to one that is too great for it, and beyond 4 only as far as its ions' full charges lead. Unpaired electrons are tried where one of those states has a level for them. A listed state needn't be the defect's stable one anywhere in the gap, and at a high charge may include carriers that the host traps beside it. The supercell has 80 atoms, and its images lie 10.9 Å apart. There, at one mean-value k-point, away from Γ, VASP relaxed 137 defect structures with PBEsol, and then, with r²SCAN, each defect's best at each charge that it held. A relaxation stops, often at its first step in the second functional, once it is predicted to gain under 4 meV more in the first or 8 meV in the second, and that gain is counted. One that runs out of steps may have up to 50 meV left. The size correction (after Kumagai and Oba) uses a static permittivity of 13 to 24 by axis.", "A limit is the Fermi level at which the first of these native defects costs nothing, and says nothing of whether a dopant dissolves or is shallow.", "The remaining notes are on the crystal's structure and ground state.", "The gap in r²SCAN is typically 20 to 30% too narrow, by our tests."], "caution": "The crystal's structure or ground state is in some doubt; see the notes after the results.", "values": {"host_band_gap_eV": 2.39, "p_type_limit_above_valence_band_eV": null, "n_type_limit_below_conduction_band_eV": -0.54, "growth_for_these_limits": "the one that needs the least gas"}, "structure": {"cell": {"a": 5.714, "b": 3.633, "c": 7.924, "beta": 108.28}, "sites": [["Y", "2e", 0.2015, 0.25, 0.3998], ["W", "2e", 0.3847, 0.25, 0.8197], ["N", "2e", 0.0728, 0.25, 0.6539], ["N", "2e", 0.5612, 0.25, 0.6637], ["N", "2e", 0.6324, 0.25, 0.0904]], "relaxed_in": "r²SCAN", "starting_structure": "a calculated one from the Materials Project"}, "ground_state": {"method": "r²SCAN", "program": "our DFT code", "energy_above_hull_meV_per_atom": 36, "magnetic_order": "none"}, "notes_on_the_results": {"notes": ["Aligned by the mean electrostatic potential, HSE06's valence-band top lies 0.42 eV below r²SCAN's, and its conduction-band bottom 0.27 eV above r²SCAN's, whose gap is 1.70 eV with the supercell's settings. These values leave out spin–orbit coupling, which hardly changes the ground state's gap. The chemical potentials are bounded by the crystal's competing phases, calculated in our DFT code with r²SCAN at 0 K, and by N₂ at 1000 K and 1 bar, with free energies from CODATA and the NIST-JANAF tables. Any lower form of its own formula is ignored.", "p-type limit: not settled, since the whole cell rearranged around one form of interstitial W (6+), which might pin first. The structures that did settle put it at 1.00 eV or more, counted from the valence-band top into the gap. With the Fermi level at that value, the N vacancy (2+, spin 1/2) costs nothing. This is with chemical potentials, counted from the elements at 0 K, of −2.91 eV for Y, 0.00 eV for W and −1.01 eV for N, in equilibrium with elemental W and solid YN from the Materials Project. By these energies the crystal can't form from N₂ at 1000 K and 1 bar (−1.03 eV for N), so the growth that needs the least of that gas is taken, whether or not it is the best. For p-type doping it is usually the worst.", "In that growth, with the Fermi level at the valence-band top, the formation energies, in the order in which the donors would pin it, are −2.00 eV for the N vacancy (2+, spin 1/2), −2.98 eV for the N vacancy (3+), −0.94 eV for the N vacancy (+), −5.19 eV for Y on N (6+), −3.41 eV for Y on N (4+), −3.88 eV for Y on N (5+, spin 1/2), −2.22 eV for interstitial Y (3+), −4.10 eV for W on N (6+, spin 1/2), −4.73 eV for W on N (7+), −2.39 eV for W on N (4+, spin 1/2), −4.75 eV for W on N (8+, spin 1/2), −2.85 eV for W on N (5+), −1.63 eV for W on Y (3+), −1.48 eV for W on N (3+), −2.90 eV for interstitial W (6+), −2.41 eV for interstitial W (5+, spin 1/2), −1.33 eV for Y on N (3+, spin 1/2), −0.34 eV for interstitial Y (2+, spin 1/2), −0.25 eV for W on Y (2+, spin 1/2), 0.13 eV for W on N (2+, spin 1/2), 0.14 eV for Y on N (2+), 0.47 eV for interstitial N (3+), 1.52 eV for interstitial N (2+, spin 1/2), 5.68 eV for N on W (3+), 1.91 eV for Y on N (+, spin 1/2), 2.07 eV for W on N (+, spin 1), 2.31 eV for interstitial N (+), 4.82 eV for N on Y (2+), 6.51 eV for N on W (2+, spin 1/2), 6.60 eV for N on Y (+, spin 1/2) and 7.63 eV for N on W (+). Around the N vacancy (2+, spin 1/2), its 3 nearest W (at first 1.96 to 2.17 Å away) move about 0.1 Å outwards.", "n-type limit: −0.54 eV, counted from the conduction-band bottom into the gap, and so inside the band. Only with the Fermi level there would Y on W (3−) cost nothing. This is in the same growth.", "In that growth, with the Fermi level at the conduction-band bottom, the formation energies, in the order in which the acceptors would pin it, are 1.61 eV for Y on W (3−), 1.97 eV for interstitial N (3−), 2.69 eV for the Y vacancy (3−), 7.40 eV for the W vacancy (6−), 2.74 eV for interstitial N (2−, spin 1/2), 2.76 eV for Y on W (2−, spin 1/2), 7.19 eV for the W vacancy (5−, spin 1/2), 6.27 eV for N on Y (4−), 5.61 eV for N on Y (3−, spin 1/2), 3.83 eV for W on N (2−, spin 1/2), 6.04 eV for W on N (3−), 4.05 eV for the Y vacancy (2−, spin 1/2), 6.64 eV for N on W (3−), 2.48 eV for interstitial N (−), 5.60 eV for N on Y (2−), 3.06 eV for the N vacancy (−), 7.37 eV for N on W (2−, spin 1/2), 4.02 eV for W on N (−, spin 1), 6.73 eV for N on Y (−, spin 1/2) and 7.19 eV for N on W (−). Where a defect costs more at a greater charge, by these energies it never takes that charge with the Fermi level in the gap. Y on W (3−) has 5 N at 2.15 to 2.34 Å, where W had 5 N at 1.82 to 2.17 Å.", "N on Y (4+), N on Y (3+) and N on W (4+) are left out, since each doesn't hold that charge here, and takes electrons from the valence band or from distant atoms. The N vacancy (3−), the N vacancy (2−), N on Y (6−), N on Y (5−), N on W (5−), N on W (4−), Y on N (2−) and Y on N (−) are left out, since each doesn't hold that charge here, and gives electrons to the conduction band or to distant atoms. Whether a defect holds a charge was tested only in PBEsol or r²SCAN, so a state that is left out might be held with the Fermi level between r²SCAN's band edge and HSE06's. The n-type limit lies beyond r²SCAN's own band edge, so such a state could pin the Fermi level sooner. A hole or an electron in a wide orbital that is made of a band's own states is taken to move with that band's edge from r²SCAN to HSE06. The formation energies above include that change, which is 0.27 eV for Y on N (3+, spin 1/2) and 0.54 eV for the N vacancy (−).", "The remaining notes are on the crystal's structure and ground state.", "The crystal lies 36 meV per atom above another structure of this formula, one from our own calculations in space group Pnma."]}, "run_times": {"this_property": ["Our DFT code, r²SCAN single point (10 atoms, 60 k-points): 7 s on 4 vCPUs (AMD EPYC).", "Our DFT code, HSE06 single point with band energies (10 atoms, 60 k-points, bands at 1 k-point): 62 s on 16 vCPUs (AMD EPYC).", "Our DFT code, r²SCAN single point with band energies (10 atoms, 120 k-points, bands at 4 k-points): 9 s on 4 vCPUs (AMD EPYC).", "Our DFT code, r²SCAN DFPT Γ-point phonons, permittivity and Born charges with their ground state (10 atoms, 96 k-points, further k-points of its own for the field's response): 36 s on 16 vCPUs (AMD EPYC).", "pydefect, finite-size charge corrections, 192 runs: 2 to 5 s each on 4 vCPUs, summing to 8.6 min.", "Its runs, timed or not, include those on the perfect crystal, and any on an element, but not those behind its hull of competing phases."]}}